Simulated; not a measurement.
{"subject": "Segregation of Sb in place of Si to the coincidence interface of Si-terminated CoSi2(111) with N-terminated WC-type TaN(0001)", "series": ["Guests in place of Si at the coincidence interface of Si-terminated CoSi2(111) with N-terminated WC-type TaN(0001), in which the guest changes", "Sb in place of Si at the interfaces of CoSi2 (fluorite), in which the other material or the faces that meet changes"], "method": "Plane-wave PAW r²SCAN, at a cutoff of 510 eV, with no spin–orbit coupling, zero-point energy or entropy. The periodic cell has 189 sites and one guest for every 0.86 nm² of the interface, 9.9 Å from its images. Its size is fixed, and its second interface, whose atoms are held, is 15.2 Å away across the CoSi2. The learned potential PET-MAD proposed forms at the interface from 83 starts. r²SCAN relaxed 7 of those forms, mostly the likeliest to be lowest. The perfect crystal, in a cell of 96 sites, was searched likewise. Throughout, the perfect crystal included, the guest replaces one Si atom. It may prefer another sort of site, which isn't compared here. A guest beside a vacancy wasn't tried, and a large one may lie lower there. Nor was it tried on the sites of the TaN or inside that, where it may lie lower. Relaxations ran to 0.015 eV/Å, looser than the program's default, on 4 k-points with a Gaussian smearing of 0.25 eV. Each energy is a single point on 28 k-points, at a smearing of 0.15 eV, with a search for lower electronic states, extrapolated to no smearing. In those the program solves a few k-points and interpolates to the rest, which isn't its default, and the search's trials take a coarser mesh. The other cells' meshes are about as dense. The other methods are such single points on r²SCAN's lowest structures, scaled to their own volume of CoSi2: PBEsol (480 eV, lengths × 0.9993) and RPBE (480 eV, lengths × 1.0144). Neighbours are an element's atoms up to 1.25 times as far as its nearest. A segregation energy is a form's energy less that of the guest's lowest form in the perfect crystal, so a negative one means that the interface binds it. Whether the guest would dissolve or precipitate isn't tested.", "known_errors": "In our tests on 6 cases at interfaces, twice the area moved the lowest segregation energy by 0.04 eV on average (8% of the mean size, and at most 0.11 eV), and the change in the work of separation by 0.07 eV on average (8% of the mean size, and at most 0.18 eV). Harder searches on other potentials found a form over 0.05 eV lower, in the bulk or at the interface, in none of 20 random cases, and on the faces in 4 of 20. None of those tests had a compound wire or SiO2. ", "lab_check": "Too few measurements could be compared to pass or fail our segregation energies at interfaces. Against the only one, a loosely measured enthalpy at Al's interface with Al₂O₃, r²SCAN bound the guest too weakly, by 57% of the measured size.", "clean_interface": {"method": "r²SCAN", "surface_cells_of_wire_and_partner": [7, 12], "angle_between_their_shortest_lattice_vectors_deg": 10.9, "wire_strain_percent": 0, "partner_principal_strains_percent": [-2.2, -2.2], "wire_thickness_A": 15.2, "partner_thickness_A": 9.9, "wire_atoms_in_a_full_layer": 21, "wire_atoms_added_at_the_interface": 0, "wires_outer_layers": [{"atoms": 21, "spacing_from_the_partners_first_layer_A": 2.14}], "pairs_across_the_interface": {"Co-N": {"shortest_A": 2.03, "within_2.36_A": {"pairs_per_nm2": 7.0, "mean_A": 2.12}}, "Co-Ta": {"shortest_A": 3.08, "within_3.55_A": {"pairs_per_nm2": 3.5, "mean_A": 3.29}}, "Si-N": {"shortest_A": 1.7, "within_2.18_A": {"pairs_per_nm2": 14.0, "mean_A": 1.8}}, "Si-Ta": {"shortest_A": 2.53, "within_3.37_A": {"pairs_per_nm2": 12.8, "mean_A": 3.0}}}, "a_layer_of_the_wire": "It has 3 planes, over which its values are means. The outermost plane is 1.38 Å from the partner's first layer.", "work_of_parting_one_layer_within_the_wire_J_m2": 3.07, "found_by": "learned potentials' searches over translations and the number of the wire's formula units, with the lowest forms relaxed in r²SCAN. The orientation and termination were chosen, and the interface was kept sharp."}, "in_the_perfect_crystal": [{"form": "in place of Si", "r²SCAN": {"site_without_the_guest": {"neighbours": "4 Co at a mean 2.30 Å and 6 Si at a mean 2.66 Å", "Voronoi_volume_A3": 13.5}, "guest_to_neighbours_A": {"Co": [2.4, 2.4, 2.4, 2.4], "Si": [2.75, 2.75, 2.75, 2.75, 2.75, 2.75]}, "guest_Voronoi_volume_A3": 15.0, "largest_move_of_the_host_A": 0.1, "guest_Bader_charge_e": 0.32}}], "at_the_interface": [{"form": "in place of Si, 2.1 Å from the plane (the roomiest site)", "such_places_per_nm2": 1.17, "r²SCAN": {"site_without_the_guest": {"neighbours": "4 Co at a mean 2.36 Å, 6 Si at a mean 2.74 Å and 3 N at a mean 3.32 Å", "Voronoi_volume_A3": 13.8}, "guest_to_neighbours_A": {"Co": [2.47, 2.49, 2.5, 2.52], "Si": [2.78, 2.79, 2.82, 2.86, 2.9, 3.06], "N": [2.87, 3.39, 3.59]}, "guest_Voronoi_volume_A3": 15.9, "largest_move_of_the_host_A": 0.29, "guest_Bader_charge_e": 0.23, "segregation_energy_eV": -0.73}}, {"form": "in place of Si, 2.0 Å from the plane", "such_places_per_nm2": 1.17, "r²SCAN": {"site_without_the_guest": {"neighbours": "4 Co at a mean 2.29 Å, 5 Si at a mean 2.69 Å and 3 N at a mean 3.25 Å", "Voronoi_volume_A3": 13.3}, "guest_to_neighbours_A": {"Co": [2.39, 2.43, 2.47, 2.49], "Si": [2.7, 2.77, 2.78, 2.92, 2.99, 3.07, 3.26], "N": [3.02, 3.42, 3.45]}, "guest_Voronoi_volume_A3": 15.5, "largest_move_of_the_host_A": 0.35, "guest_Bader_charge_e": 0.27, "segregation_energy_eV": -0.42}}, {"form": "in place of Si, 2.1 Å from the plane", "such_places_per_nm2": 1.17, "r²SCAN": {"site_without_the_guest": {"neighbours": "4 Co at a mean 2.36 Å, 5 Si at a mean 2.60 Å and 4 N at a mean 3.46 Å", "Voronoi_volume_A3": 13.2}, "guest_to_neighbours_A": {"Co": [2.45, 2.49, 2.56, 2.61], "Si": [2.62, 2.69, 2.74, 2.76, 2.88, 3.1, 3.17], "N": [3.04, 3.44, 3.73, 3.8]}, "guest_Voronoi_volume_A3": 15.5, "largest_move_of_the_host_A": 0.32, "guest_Bader_charge_e": 0.19, "segregation_energy_eV": -0.32}}, {"form": "in place of Si, 3.6 Å from the plane", "such_places_per_nm2": 1.17, "r²SCAN": {"site_without_the_guest": {"neighbours": "4 Co at a mean 2.37 Å and 6 Si at a mean 2.65 Å", "Voronoi_volume_A3": 13.7}, "guest_to_neighbours_A": {"Co": [2.41, 2.41, 2.42, 2.58], "Si": [2.65, 2.67, 2.7, 2.86, 2.86, 2.86]}, "guest_Voronoi_volume_A3": 15.4, "largest_move_of_the_host_A": 0.18, "guest_Bader_charge_e": 0.28, "segregation_energy_eV": -0.1}}, {"form": "in place of Si, 2.3 Å from the plane", "such_places_per_nm2": 1.17, "r²SCAN": {"site_without_the_guest": {"neighbours": "4 Co at a mean 2.32 Å, 6 Si at a mean 2.66 Å and 1 N at a mean 3.02 Å", "Voronoi_volume_A3": 13.2}, "guest_to_neighbours_A": {"Co": [2.43, 2.43, 2.43, 2.45], "Si": [2.7, 2.73, 2.78, 2.78, 2.82, 2.86], "N": [2.97]}, "guest_Voronoi_volume_A3": 15.0, "largest_move_of_the_host_A": 0.32, "guest_Bader_charge_e": 0.31, "segregation_energy_eV": -0.1}}, {"form": "in place of Si, 2.1 Å from the plane", "such_places_per_nm2": 1.17, "r²SCAN": {"site_without_the_guest": {"neighbours": "4 Co at a mean 2.29 Å, 5 Si at a mean 2.57 Å and 2 N at a mean 3.20 Å", "Voronoi_volume_A3": 12.5}, "guest_to_neighbours_A": {"Co": [2.42, 2.44, 2.46, 2.49], "Si": [2.62, 2.68, 2.73, 2.74, 2.78, 3.13], "N": [3.05, 3.46, 3.78]}, "guest_Voronoi_volume_A3": 15.0, "largest_move_of_the_host_A": 0.33, "guest_Bader_charge_e": 0.19, "segregation_energy_eV": 0.18}}, {"form": "in place of Si, 1.0 Å from the plane (the tightest site)", "such_places_per_nm2": 1.17, "r²SCAN": {"site_without_the_guest": {"neighbours": "3 N at a mean 1.81 Å and 2 Co at a mean 2.28 Å", "Voronoi_volume_A3": 9.5}, "guest_off_that_site_A": 1.49, "guest_to_neighbours_A": {"N": [1.98], "Co": [2.47, 2.49, 2.6], "Si": [2.54, 2.68]}, "guest_Voronoi_volume_A3": 14.1, "largest_move_of_the_host_A": 1.02, "guest_Bader_charge_e": 0.7, "segregation_energy_eV": 0.8}}], "lowest_form": {"segregation_energy_eV": {"r²SCAN": -0.73, "PBEsol": -0.74, "RPBE": -0.72}, "agreement": "The methods agree on the sign. In r²SCAN, PBEsol and RPBE the interface binds the guest. They span 0.02 eV, or 3% of the largest."}, "cohesion": {"method": "The cell is parted between its two materials by 13 Å of vacuum, with a dipole correction, and relaxed. The change in the work of separation is the guest's energy on the faces less that in its lowest form at the interface (Rice and Wang's measure), so a positive one strengthens it and a negative one embrittles it. This is ideal brittle parting, with no plasticity, and it matters only as far as the guest gathers there. r²SCAN relaxed 2 of the potential's forms on the faces. The two materials stay joined at the cell's second interface.", "lab_check": "This sort missed its lab check, of the sign of a guest's effect on adhesion. With the guest in the lowest form that counted on either face, r²SCAN (in some cases r²SCAN+rVV10) had the right sign in 12 of 13 cases where it lowers a measured adhesion, and in 6 of 11 where it raises one (3 of 11 before we found values on oxides' faces unsound, and stopped counting them). With the guest kept on the wire's face those were 9 of 13 and 9 of 11. Most of the measurements are loose, and a bare face can be far more reactive than a real one.", "doubts": ["Some of these results are doubtful; see the notes after them."], "with_the_guest_on_the_face_of_the_wire": {"form": "in place of Si, 0.6 Å beyond the outermost plane of the face of CoSi2", "r²SCAN": {"site_without_the_guest": {"neighbours": "3 Co at a mean 2.27 Å and 3 Si at a mean 2.59 Å"}, "guest_off_that_site_A": 0.57, "guest_to_neighbours_A": {"Co": [2.5, 2.5, 2.5], "Si": [2.94, 2.95, 2.95]}, "largest_move_of_the_host_A": 0.05, "guest_Bader_charge_e": 0.25, "change_in_work_function_eV": -0.22, "segregation_energy_eV": -2.38}, "change_in_work_of_separation_eV_per_guest": {"r²SCAN": -1.65, "PBEsol": -1.51, "RPBE": -1.49}}, "with_the_guest_on_the_face_of_the_other_material": {"form": "1.5 Å beyond the outermost plane of the face of TaN, with one Si site left empty on the other face", "r²SCAN": {"site_without_the_guest": {"neighbours": "4 Co at a mean 2.30 Å and 6 Si at a mean 2.62 Å", "Voronoi_volume_A3": 13.2}, "guest_to_neighbours_A": {"N": [2.1, 2.1, 2.1], "Ta": [2.78]}, "largest_move_of_the_host_A": 0.24, "guest_Bader_charge_e": 1.64, "change_in_work_function_eV": -1.38, "segregation_energy_eV": -1.28}}, "notes_on_the_results": {"doubts": ["The clean CoSi2 parts more easily within itself, so this isn't where the joint would break, and its own atoms may also gain by staying on the other face.", "So its faces are metastable, and the value of a guest that disturbs them is unsure by up to about 1.6 eV."]}}, "structure": {"about": "The lowest form at the interface, relaxed in r²SCAN, in Å, from the guest outwards. The interface is normal to z.", "cell": [[9.396, 3.255, 0.0], [-7.517, 6.51, 0.0], [-0.775, 0.227, 25.058]], "atoms": "Sb 0.00 0.00 0.00; Co 0.06 0.07 -2.47; Co -1.77 -1.29 1.19; Co 2.09 -1.25 0.55; Co -0.02 2.34 0.94; Si -1.81 -1.06 -1.82; Si 2.06 1.01 1.59; Si 0.17 -2.59 1.10; Si 0.05 2.27 -1.74; N -0.91 0.02 2.72; Si 2.00 -1.07 -1.81; Si -2.26 1.16 1.71; N 2.13 -0.44 2.60; N 1.18 2.10 2.66; Si 1.88 3.05 -0.13; Si -3.57 -0.42 -0.04; Si -1.86 3.14 -0.26; Si 3.77 0.00 -0.33; Si -2.08 -3.18 -0.11; N 0.26 -2.72 2.78; Si 1.93 -3.36 -0.48; Si -1.79 1.15 -3.31; Si 0.07 -2.05 -3.36; Si 1.96 1.17 -3.26; N -1.66 2.58 2.72; Ta 0.81 0.53 4.03; Co -3.76 1.78 0.07; Co -3.66 0.07 -2.31; Co 3.80 2.02 0.65; N -2.68 -2.12 2.72; Co -1.82 -3.21 -2.37; Co -0.11 -4.43 -0.09; Ta -1.05 -1.61 4.03; Co -1.75 3.33 -2.55; Co 1.95 3.35 -2.39; N -3.47 0.61 2.89; Co 3.85 0.09 -2.55; Co 2.01 -3.14 -2.75; Si 0.02 4.53 1.14; Si 3.82 2.20 -1.67; Si 0.19 -4.20 -2.19; Si 3.62 -2.82 1.19; Ta -1.95 1.10 4.21; Si -3.67 2.32 -2.04; Si 0.08 0.07 -4.80; Ta 1.82 -2.11 4.02; N 4.04 1.62 2.64; Ta -0.06 3.23 4.02; N 3.11 -3.19 2.78; Si -3.69 -2.10 -3.27; Ta 3.68 0.02 4.03; Co 5.33 -1.29 0.68; Si 0.07 4.41 -3.33; Si 3.91 -2.05 -3.38; Ta 2.76 2.74 4.02; N -0.69 0.00 5.56; Si 5.33 0.66 1.77; Ta -3.84 -1.01 4.11; N 5.00 -0.95 2.67; N 2.12 -0.51 5.50; Ta -0.06 -4.33 4.04; Co -1.81 1.15 -5.56; Co 1.95 1.16 -5.53; Si 5.65 -1.09 -1.68; Co 0.07 -2.11 -5.61; Si -3.66 0.06 -4.76; Si -1.80 -3.18 -4.78; Si -5.84 1.09 1.07; N 1.18 2.18 5.51; N 0.25 -2.69 5.50; Si 1.97 3.33 -4.78; Si -1.77 3.34 -4.86; Si 3.85 0.07 -4.85; Si 2.00 -3.18 -4.98; N -1.61 2.75 5.55; N -2.58 -2.14 5.54; Ta -4.75 1.68 4.07; Si -5.51 1.09 -3.33; N -3.52 0.58 5.60; Si -1.79 -1.01 -6.35; Si 0.07 2.24 -6.30; Ta 4.68 -2.65 4.02; Si 1.96 -1.01 -6.34; N -6.27 1.13 2.75; Co -3.65 -2.09 -5.55; N 3.99 1.66 5.53; Ta 0.88 0.57 6.96; N 3.08 -3.21 5.51; Co 0.11 4.44 -5.60; Co 3.88 -2.08 -5.66; Ta -1.01 -1.61 6.96; Ta -1.94 1.11 7.01; Ta 1.81 -2.14 6.94; N 4.95 -1.05 5.51; Ta -0.06 3.28 6.97; Si -3.66 2.24 -6.40; Ta 6.54 -0.53 4.07; Si 3.85 2.21 -6.32; Si 0.10 -4.28 -6.43; Ta 3.69 0.03 6.93; Co -5.54 1.13 -5.60; Ta 2.75 2.74 6.96; Ta -3.83 -1.05 6.99; Si 1.96 1.10 -7.81; Si -1.83 1.15 -7.86; Si 0.08 -2.13 -7.89; Ta -0.07 -4.32 6.96; N 7.77 -1.62 2.79; N -0.68 0.02 8.41; N -6.33 1.11 5.52; Ta -4.77 1.66 6.98; N 2.13 -0.52 8.37; Si 5.75 -0.99 -6.40; Ta 4.64 -2.68 6.94; N 1.19 2.18 8.41; N 0.24 -2.70 8.38; Co 0.05 2.23 -8.57; Co -1.76 -1.01 -8.64; Si -3.63 -2.10 -7.86; Co 1.94 -1.03 -8.64; N -1.62 2.73 8.40; N -2.58 -2.15 8.40; Si 3.86 -2.08 -7.93; N -3.51 0.59 8.43; Si 0.09 0.11 -9.41; N 4.02 1.68 8.39; N 3.06 -3.21 8.37; Ta 6.52 -0.52 6.96; N 7.77 -1.62 5.52; Si -5.51 1.17 -7.88; Co 3.88 2.21 -8.61; Co -3.66 2.27 -8.73; N 4.95 -1.06 8.35; Co 0.11 -4.28 -8.81; Si 1.96 3.24 -9.05; Ta 0.90 0.53 9.90; Ta -1.00 -1.61 9.82; Si -3.64 0.09 -9.40; Ta -1.93 1.09 9.90; Si -1.81 -3.13 -9.51; Si 3.81 0.06 -9.46; Si -1.77 3.36 -9.47; Ta 1.78 -2.13 9.84; Si 2.02 -3.17 -9.52; Ta -0.08 3.24 9.90; Ta 3.72 0.06 9.78; Co 5.73 -0.98 -8.74; N -6.33 1.13 8.42; Ta 2.76 2.75 9.89; Ta -3.78 -1.03 9.90; Ta -0.10 -4.31 9.90; Si -1.72 -0.88 -10.87; Si 1.86 -1.03 -10.84; Si 0.14 2.28 -10.84; Ta -4.76 1.71 9.91; Si 7.58 -2.05 -7.89; Ta 4.64 -2.71 9.79; N -0.66 -0.05 11.27; N 1.21 2.17 11.15; N 2.28 -0.51 11.22; N 7.75 -1.61 8.41; N 0.24 -2.65 11.25; N -2.50 -2.15 11.23; N -1.74 2.72 11.25; Si 0.09 -3.93 -11.04; Si 3.90 2.27 -10.86; Co 0.15 0.14 -11.80; Ta 6.48 -0.52 9.88; Si -3.62 2.36 -11.02; N -3.51 0.63 11.30; Co 2.04 3.58 -11.15; N 4.06 1.65 11.12; N 3.05 -3.10 11.17; N 4.87 -1.09 11.06; Co -3.56 0.11 -11.66; Co 3.58 -0.01 -11.77; Co -1.59 3.40 -11.76; Co -1.89 -2.92 -11.89; Si 5.70 -0.93 -11.03; Si -0.84 -1.68 12.33; Co 1.96 -3.03 -11.95; Si 1.97 1.57 -12.25; Si 3.49 -1.62 12.04; Si -2.47 1.51 12.48; N -6.34 1.13 11.16; Si -3.93 -2.01 -12.36; Si -5.55 1.17 -12.21; N 7.70 -1.66 11.16; Si 7.85 -1.98 -12.29"}, "run_times": ["relaxations with the learned potential PET-MAD, which propose the guest's sites, 3 runs (96 to 189 atoms): 59 to 762 s each on 16 vCPUs (AMD EPYC, Intel Xeon).", "r²SCAN relaxation, 12 runs (96 to 189 atoms): 70 to 1,831 s each on 8 vCPUs (AMD EPYC, Intel Xeon).", "r²SCAN single point, with a search for lower electronic states, in the DFT code, 2 runs (96 atoms): 396 to 477 s each on 8 vCPUs (AMD EPYC).", "PBEsol stresses of the perfect crystal, for its lattice, in the DFT code (3 atoms): 6 s on 16 vCPUs (AMD EPYC).", "PBEsol single point, with a search for lower electronic states, in the DFT code, 2 runs (96 atoms): 275 to 420 s each on 8 vCPUs (AMD EPYC, AMD EPYC 9755).", "RPBE stresses of the perfect crystal, for its lattice, in the DFT code (3 atoms): 6 s on 16 vCPUs (AMD EPYC).", "RPBE single point, with a search for lower electronic states, in the DFT code, 2 runs (96 atoms): 223 to 225 s each on 8 vCPUs (AMD EPYC).", "r²SCAN single point, with a search for lower electronic states, in the DFT code, 8 runs (189 atoms): 1,784 to 3,521 s each on 16 vCPUs (AMD EPYC, Intel Xeon).", "PBEsol single point, with a search for lower electronic states, in the DFT code, 3 runs (189 atoms): 31 to 71 s each on one H100.", "PBEsol single point, with a search for lower electronic states, in the DFT code, 2 runs (189 atoms): 30 to 63 s each on one H200.", "RPBE single point, with a search for lower electronic states, in the DFT code, 3 runs (189 atoms): 30 to 112 s each on one H100.", "RPBE single point, with a search for lower electronic states, in the DFT code, 2 runs (189 atoms): 41 to 115 s each on one H200.", "r²SCAN relaxation (189 atoms): 17 s on one H200.", "r²SCAN relaxation, 3 runs (189 atoms): 17 to 22 s each on one H100.", "r²SCAN single point, with a search for lower electronic states, in the DFT code (189 atoms): 285 s on one H200.", "r²SCAN single point, with a search for lower electronic states, in the DFT code, 2 runs (189 atoms): 137 to 271 s each on one H100."]}